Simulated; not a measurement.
{"formula": "VS2", "space_group": "R-3m", "property": "plasma frequency and Fermi velocity", "method": {"name": "r²SCAN+rVV10", "program": "The DFT code and BoltzTraP2 26.3.1", "known_error": "In our tests on 28 metals, its plasma frequencies missed the measured ones by 13% in the median and were mostly too high, most of all in the magnets Fe and FeSn, at 1.7 and 2.6 times the measured."}, "notes": ["BoltzTraP2 interpolated the bands from 1030 irreducible k-points. The sums over the Fermi surface are at 300 K, without spin–orbit coupling. The plasma frequency is Drude's, unscreened. All electrons are taken to have one mean free path λ, which isn't calculated. Correlations that make electrons heavier are left out.", "These are the figures of the magnetic order that is given, and can change much with that order.", "The remaining notes are on the crystal's structure and ground state.", "r²SCAN+rVV10 can give a metal moments that are too large, or that the real one lacks, and can choose the wrong order."], "caution": "Some of these results are doubtful; see the notes after them.", "values": {"plasma_frequency_eV": 0.78, "rms_fermi_velocity_1e5_m_per_s": 1.83, "resistivity_times_mean_free_path_1e-16_ohm_m2": 187, "lowest_plasma_frequency_eV": 0.38, "highest_plasma_frequency_eV": 0.91, "resistivity_times_mean_free_path_along_best_axis_1e-16_ohm_m2": 138, "resistivity_times_mean_free_path_along_worst_axis_1e-16_ohm_m2": 651, "spin_polarisation_of_current_percent": -40}, "structure": {"cell": {"a": 3.247, "c": 17.826}, "sites": [["V", "3a", 0, 0, 0], ["S", "6c", 0, 0, 0.2533]], "relaxed_in": "r²SCAN+rVV10", "starting_structure": "a calculated one from the Alexandria database"}, "ground_state": {"method": "r²SCAN+rVV10", "program": "dft", "energy_above_hull_meV_per_atom": 34, "magnetic_order": "ferromagnetic", "kind_of_order_is_decided_in_this_method": false}, "notes_on_the_results": {"notes": ["The plasma frequency is 0.91 eV in the ab plane and 0.38 along c, with a root mean square of 0.78.", "The resistivity times λ is 138 × 10⁻¹⁶ Ω m² in the ab plane and 651 along c, with a harmonic mean of 187.", "The mean plasma frequency is 0.43 eV for the majority spin and 0.65 eV for the minority spin, which add in squares. In these sums the two spins have 0.08 and 0.05 states per eV and atom, with root-mean-square velocities of 1.29 and 2.44 × 10⁵ m/s. With one relaxation time, the current's spin polarisation is 40%, in favour of the minority spin.", "In this method it has few carriers, whose number rests on a slight overlap of the bands, so these figures are only rough.", "The remaining notes are on the crystal's structure and ground state.", "Another structure of this formula, one from the Materials Project in space group P6_3/mmc, lies 20 meV per atom below the crystal.", "The magnetic order is undecided, since the lowest states are too close to rank with confidence.", "The V ions lie on a symmetry axis and, by a rough count from the net moment, may have their d level partly filled, and no run started from a Jahn–Teller distortion that alternates from ion to ion. So r²SCAN+rVV10 could have missed a gap that needs such a distortion, or an order of the orbitals or charges.", "The ground state's bands, in r²SCAN+rVV10, touch or overlap only slightly, and that functional can close a real gap."]}, "run_times": {"this_property": ["r²SCAN+rVV10 single point with band energies, 5 runs (3 atoms, 4,800 k-points, spin-polarised): from 6 s to 12 s (both of those: bands at 320 k-points) on 16 vCPUs (AMD EPYC), summing to 48 s.", "BoltzTraP2, band interpolation and Boltzmann transport, 3 runs (3 atoms, 6 bands): from 7 s (144 irreducible k-points) to 14 s (1,030 irreducible k-points) on 4 vCPUs (AMD EPYC), summing to 29 s.", "Together these used 15 vCPU-minutes."]}}